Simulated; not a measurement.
{"formula": "LiCuVO4", "space_group": "Imma", "property": "the electronic and static permittivities, Born charges and optical vibrations at Γ", "method": {"name": "the dielectric response, starting from the crystal as relaxed in RPBE", "program": "our DFT code", "run_in": "RPBE", "as_run": ["Our DFT code calculated the response to a field and the vibrations at Γ by perturbation theory in RPBE, for the relaxed crystal, in its magnetic order and averaged over that order's domains."], "by_quantity": ["birefringence: RPBE, of the electrons alone, at long wavelengths; in size", "refractive index: RPBE, of the electrons alone, at long wavelengths"], "in_general": "Perturbation theory gives the electronic permittivity and, except in most magnets, the Born charges. Where it can't take the ground state's functional, another stands in. Harmonic vibrations give the ions' part. Against measurements, r²SCAN's electronic permittivity was typically 5% off (HSE06's 2%), at worst 31% high or 66% low, and the top frequency 3%. Across 120 crystals, r²SCAN's static permittivity was typically 4% off below 20, and 21% above. Our DFT code gives the electrons' response and force constants. A repeat uses VASP. Our own scripts take slopes where runs give only forces or Berry phases, impose symmetry and sum rules, find the modes, and apply Gonze and Lee's formulas.", "caveats": ["In our tests r²SCAN's ε∞ was 7% above measurement in GaAs, but 29% in Cu₂O, whose band edge has d states."]}, "notes": ["Our DFT code calculated the response to a field and the vibrations at Γ by perturbation theory in RPBE, for the relaxed crystal, in its magnetic order and averaged over that order's domains."], "caution": "Some of these results are doubtful; see the notes after them.", "values": {"electronic_permittivity": 5.13, "static_permittivity": 10.0, "refractive_index": 2.265, "birefringence": 0.506, "lowest_optical_vibration_at_Γ_in_cm⁻¹": 99, "highest_vibration_at_Γ_without_the_longitudinal_shift_in_cm⁻¹": 895, "highest_vibration_at_Γ_with_the_longitudinal_shift_in_cm⁻¹": 910}, "structure": {"cell": {"a": 5.549, "b": 5.594, "c": 11.982}, "sites": [["Li", "4c", 0.25, 0.25, 0.25], ["Cu", "4a", 0, 0, 0], ["V", "4e", 0, 0.25, 0.6229], ["O", "8h", 0, 0.0029, 0.7024], ["O", "8i", 0.235, 0.25, -0.0336]], "relaxed_in": "RPBE", "starting_structure": "a measured one from the Crystallography Open Database"}, "notes_on_the_results": {"notes": ["Electronic permittivity ε∞, with the ions held: 5.76 along a, 5.92 along b and 3.71 along c, with a mean of 5.13. Well below the gap and above the vibrations, the mean gives a refractive index of 2.265, and the birefringence is 0.506. In RPBE, whose gaps are usually too narrow, the least direct gap is only 0.74 eV, so the index and the figures that follow from it may be too large. In our tests r²SCAN's ε∞ was 7% above measurement in GaAs, but 29% in Cu₂O, whose band edge has d states.", "Born charges in e, as means over directions: Li +1.37 (principal values +0.76, +1.59 and +1.77), Cu +1.79 (principal values +0.50, +2.37 and +2.51), V +3.71 (principal values +2.61, +3.40 and +5.12), O1 −1.54 (principal values −2.95, −0.90 and −0.77), O2 −1.90 (principal values −4.09, −1.09 and −0.52).", "Static permittivity, with the ions free and the cell held: 10.9 along a, 10.8 along b and 8.40 along c, with a mean of 10.0. Of the 4.92 that the ions add to the mean, 1.28 comes from the vibration at 586 cm⁻¹ (kinetic energy 71% O and 28% V), 1.27 from that at 297 cm⁻¹ (89% Li) and 1.02 from that at 233 cm⁻¹ (83% Li and 15% O). The polar vibrations' mean frequency, weighted by what each adds and taken over inverse squares, is 322 cm⁻¹. That leaves out those under 160 cm⁻¹, which together add only 0.07.", "Optical vibrations at Γ, without the longitudinal shift, run from 99 to 895 cm⁻¹, and number 39. The lowest one's kinetic energy is 55% O and 33% Cu, and the highest one's 83% O and 17% V. With the field that a long polar wave brings, the highest frequency in any direction is 910 cm⁻¹."], "on_the_method": {"caveats": ["In RPBE, whose gaps are usually too narrow, the least direct gap is only 0.74 eV, so the index and the figures that follow from it may be too large."]}}, "run_times": {"this_calculation": ["Our DFT code, RPBE DFPT Γ-point phonons, permittivity and Born charges with their ground state (28 atoms, 120 k-points, 480-point k-mesh for the field's response in a reduced basis, spin-polarised): 83 min on 32 vCPUs (Intel Xeon)."]}}